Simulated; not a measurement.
{"formula": "Cd(BF4)I", "space_group": "C2/m", "property": "effective masses", "method": {"name": "r²SCAN+rVV10 without spin–orbit coupling or phonons, as the bare bands' conductivity masses, averaged over each edge's carriers at 300 K", "program": "The DFT code and BoltzTraP2 26.3.1", "known_error": "We have no test on bands as narrow as its holes', whose masses depend strongly on the functional, and whose real carriers often hop as small polarons, while in our tests the electrons' masses of 12 semiconductors were 8% off HSE06's."}, "notes": ["A carrier's mass is the harmonic mean over directions.", "The distance to the next band is the least at one k-point, among the states within 0.1 eV of the edge.", "Spin–orbit coupling on its heavy atoms can change the masses markedly.", "Coordinates of k are in the reciprocal axes of the conventional cell.", "The remaining notes are on the crystal's structure and ground state.", "The gap of a halide in r²SCAN+rVV10 is typically 25 to 35% too narrow, by our tests."], "structure": {"cell": {"a": 11.678, "b": 6.841, "c": 7.813, "beta": 123.88}, "sites": [["Cd", "4i", 0.1535, 0, 0.2158], ["B", "4i", 0.3893, 0, 0.6961], ["I", "4i", 0.0996, 0, 0.8238], ["F", "4i", 0.3659, 0, 0.4949], ["F", "4i", 0.4741, 0, 0.1566], ["F", "8j", 0.18, 0.3344, 0.2953]], "relaxed_in": "r²SCAN+rVV10", "starting_structure": "a calculated one from the Alexandria database"}, "values": {"electron_mass_mₑ": 0.59, "electron_masses_by_direction_mₑ": {"at 9° from c": 0.45, "at 9° from the normal to the bc plane": 0.65, "along b": 0.75}, "electron_mass_within_layers_mₑ": 0.61, "electron_density_of_states_mass_mₑ": 0.59, "effective_density_of_conduction_states_at_300_K_per_cm3": 1.1e+19, "conduction_bottom_at": "Γ", "distance_to_the_next_conduction_band_eV": 0.81, "hole_mass_mₑ": 3.5, "hole_masses_by_direction_mₑ": {"along b": 2.1, "at 4° from the normal to the ab plane": 4.6, "at 4° from a": 6.6}, "hole_mass_within_layers_mₑ": 2.9, "hole_density_of_states_mass_mₑ": 3.6, "effective_density_of_valence_states_at_300_K_per_cm3": 1.7e+20, "valence_top_at": "zone-boundary point k = (1, 0, 0)", "distance_to_the_next_valence_band_eV": 0.44}, "ground_state": {"method": "r²SCAN+rVV10", "program": "dft", "energy_above_hull_meV_per_atom": 56, "magnetic_order": "none"}, "run_times": {"this_property": ["r²SCAN+rVV10 single point with band energies, 5 runs (14 atoms, 36 k-points): from 7 s (bands at 68 k-points) to 27 s (bands at 320 k-points) on 16 vCPUs, summing to 83 s.", "BoltzTraP2, band interpolation and Boltzmann transport (14 atoms, 3 bands, 429 irreducible k-points): 6 s on 4 vCPUs (AMD EPYC).", "Together these used 23 vCPU-minutes."]}}